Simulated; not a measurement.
{"material": "amorphous Al₀.₅Si₀.₅O₁.₂₇N₀.₃₂ on monolayer MoSe₂", "family": "amorphous insulators on monolayer channels", "design": {"channel": "MoSe2", "host": "Si", "guest": "Al", "share": 0.5, "nitrogen": 0.2}, "what": "one periodic stack of amorphous Al₀.₅Si₀.₅O₁.₂₇N₀.₃₂ and monolayer MoSe₂, with two interfaces", "formula": "Al28Mo12H8N18O75Se24Si28", "method": "A stack is periodic, with one perfect trigonal prismatic sheet of 12 formula units between the two faces of a film of the insulator. The film was melted and quenched alone by the learned potential PET-MAD, with every mass set to 25 u, and four hydrogens on each face, which extra anions balance (two H₂O in an oxide). Restraints kept it within 21 Å, the anions apart, and each hydrogen on an anion near its face. That potential, with D3's dispersion, laid the sheet on the film and set the stack's height. Then r²SCAN+rVV10 relaxed its atoms for up to about eight steps at Γ, and r²SCAN at one other k-point lined up the sheet and the film's middle by the potentials at their atoms. The insulator's edges are medians over 6 cells of the glass alone, which PET-MAD quenched and r²SCAN relaxed. They are from PBE0 with 1/ε∞ of exact exchange, in one snapshot of PET-MAD's zero-point and 300 K vibrations. The sheet is cut from the 2H crystal, as r²SCAN+rVV10 relaxes that. Its edges are the free sheet's in HSE06, each moved as spin–orbit coupling moves r²SCAN's. The code is our DFT code, but for the crystal, the spin–orbit shifts and the glass's ε∞, which are VASP's.", "check_against_measurements": {"summary": "This method failed its check, against 20 barriers for holes by photoemission on MoS₂ and WS₂ of one or more layers. A change of insulator was 1.31 eV off (root mean square), where 0.5 was allowed and predicting no change gives 1.28. The values were 1.0 eV off, and the worst, one each of TiO₂ and ZnO, 2.5 eV. Three changes of channel on silica were 0.95 eV off, against 0.57. Six conduction edges by internal photoemission were from 0.4 eV too low to 1.4 eV too high. These figures are from before hydrogen was tethered to the anions in the melt. The channel's gap, which the barrier for electrons subtracts, is unchecked, as are the density, the permittivity and the bonds.", "properties": {}}, "caveats": ["The barriers rest on the dipoles of the film's faces, which the potential and the assumed amount of hydrogen set, and the standard errors leave that out. The potential feels no long-range field, and nothing keeps a film unpolarised. So a stack's barriers are for the film's middle, between faces whose own can differ by 2 eV. An insulator that is grown on a sheet may meet it quite differently, and its screening of the sheet's gap isn't included.", "A stack has a gap if r²SCAN gives it over 0.3 eV at its one k-point. The others are averaged in, and the mean is unsound if they are the majority.", "By our own rule, a cell is partly crystallised if its cations' strongest Bragg peak is over half a perfect crystal's. Glassy ones have 0.15 to 0.4 of it, and some lie between.", "The hybrid's gaps of these glasses can miss those of real films by about 2 eV either way. Silica's is 9.9 eV against a measured 8.9 (Afanas'ev and Stesmans, 2000).", "The quick quench leaves defects in some films, such as molecules of water, or silicon with under four anions."], "this_stack": {"electron_barrier_ev": 2.323, "hole_barrier_ev": 2.768, "r2scan_gap_at_one_k_point_ev": 1.619}, "mean_of_all_stacks": {"electron_barrier_ev": 1.979, "hole_barrier_ev": 3.114, "percent_with_a_gap": 93.75}, "partly_crystallised": false, "strongest_bragg_peak_of_the_cations": 0.225, "closest_pair_across_without_hydrogen": {"atoms": "Se–O", "angstrom": 2.86}, "hydrogens_on_no_anion": 0, "oxygens_with_two_or_more_hydrogens": 0, "silicons_with_under_four_anions": 0, "quench_ps": 14.1, "structure_from_learned_potential": {"lattice_angstrom": [[11.46, 0.0, 0.0], [-5.73, 9.924, 0.0], [0.0, 0.0, 27.543]], "sites_fractional": [["Mo", 0.1616, 0.6647, 0.0572], ["Se", 0.8298, 0.3333, 0.9972], ["Se", 0.8273, 0.331, 0.1176], ["Mo", 0.3294, 0.9988, 0.0574], ["Se", 0.9945, 0.666, 0.9979], ["Se", 0.9955, 0.6644, 0.1179], ["Mo", 0.1627, 0.166, 0.0585], ["Se", 0.8286, 0.8309, 0.9989], ["Se", 0.8276, 0.8308, 0.1185], ["Mo", 0.3284, 0.4982, 0.057], ["Se", 0.9945, 0.164, 0.9991], ["Se", 0.9947, 0.1653, 0.1184], ["Mo", 0.4927, 0.8301, 0.0559], ["Se", 0.1608, 0.4974, 0.9972], ["Se", 0.1624, 0.499, 0.1174], ["Mo", 0.4951, 0.3322, 0.0574], ["Se", 0.162, 0.9994, 0.9989], ["Se", 0.1636, 0.9989, 0.1183], ["Mo", 0.6609, 0.6647, 0.0577], ["Se", 0.3276, 0.3306, 0.9973], ["Se", 0.3299, 0.3336, 0.1178], ["Mo", 0.8284, 0.9974, 0.0583], ["Se", 0.4952, 0.6636, 0.9965], ["Se", 0.4944, 0.6664, 0.1164], ["Mo", 0.6618, 0.1665, 0.0567], ["Se", 0.3257, 0.831, 0.9961], ["Se", 0.3286, 0.8314, 0.1169], ["Mo", 0.8285, 0.4983, 0.0578], ["Se", 0.4946, 0.1658, 0.9969], ["Se", 0.4958, 0.1656, 0.1173], ["Mo", 0.9955, 0.8318, 0.0585], ["Se", 0.662, 0.4987, 0.9975], ["Se", 0.6614, 0.4983, 0.1177], ["Mo", 0.9949, 0.3319, 0.0579], ["Se", 0.6627, 0.9986, 0.9971], ["Se", 0.6587, 0.9969, 0.1155], ["O", 0.3486, 0.3034, 0.3981], ["Si", 0.2189, 0.2637, 0.845], ["O", 0.1712, 0.4367, 0.5196], ["Al", 0.6215, 0.1934, 0.258], ["O", 0.5637, 0.8199, 0.2924], ["O", 0.9151, 0.4479, 0.5933], ["O", 0.5627, 0.5072, 0.6518], ["O", 0.6542, 0.6865, 0.5586], ["O", 0.9331, 0.7881, 0.5445], ["O", 0.1764, 0.5581, 0.7974], ["Al", 0.7164, 0.8695, 0.7247], ["Al", 0.1443, 0.7015, 0.6881], ["N", 0.1804, 0.9041, 0.5494], ["Si", 0.3906, 0.1415, 0.6603], ["Al", 0.821, 0.3357, 0.4429], ["O", 0.5403, 0.1865, 0.8035], ["O", 0.584, 0.9668, 0.4882], ["Si", 0.2774, 0.5399, 0.8344], ["Si", 0.5491, 0.0118, 0.7066], ["O", 0.4447, 0.38, 0.2425], ["O", 0.9718, 0.5362, 0.6852], ["Al", 0.3005, 0.7907, 0.8701], ["O", 0.9184, 0.2964, 0.7416], ["O", 0.958, 0.3229, 0.4601], ["Si", 0.3399, 0.9454, 0.403], ["O", 0.4506, 0.2551, 0.6177], ["Al", 0.2181, 0.1369, 0.3678], ["N", 0.8398, 0.9242, 0.7826], ["Al", 0.6778, 0.6919, 0.4086], ["O", 0.6372, 0.4353, 0.5667], ["Al", 0.7714, 0.5237, 0.7967], ["O", 0.9384, 0.536, 0.7895], ["N", 0.4625, 0.3325, 0.7635], ["Si", 0.5004, 0.3085, 0.8215], ["O", 0.74, 0.7856, 0.3525], ["O", 0.3349, 0.6619, 0.8734], ["Al", 0.006, 0.9951, 0.8914], ["Si", 0.5002, 0.6252, 0.5738], ["N", 0.6947, 0.2883, 0.4918], ["N", 0.1155, 0.1695, 0.8921], ["Si", 0.3115, 0.2958, 0.738], ["O", 0.0954, 0.2028, 0.4762], ["Si", 0.0388, 0.2947, 0.5015], ["O", 0.4761, 0.9426, 0.7561], ["N", 0.6476, 0.7583, 0.8333], ["O", 0.4064, 0.585, 0.2257], ["O", 0.3897, 0.5299, 0.8036], ["Al", 0.5233, 0.0245, 0.814], ["Si", 0.9361, 0.5649, 0.6292], ["Al", 0.4716, 0.4115, 0.3527], ["O", 0.5539, 0.7119, 0.7274], ["O", 0.7995, 0.9737, 0.6057], ["O", 0.755, 0.3459, 0.2442], ["Al", 0.4713, 0.5778, 0.6802], ["Si", 0.0649, 0.863, 0.5078], ["O", 0.0699, 0.9672, 0.4691], ["O", 0.7007, 0.6255, 0.7698], ["O", 0.8892, 0.5057, 0.4252], ["N", 0.815, 0.9592, 0.2881], ["O", 0.4284, 0.6611, 0.5271], ["O", 0.2024, 0.3951, 0.8601], ["Si", 0.1058, 0.0484, 0.6862], ["O", 0.4352, 0.514, 0.3183], ["Si", 0.4082, 0.7892, 0.6255], ["O", 0.0778, 0.9504, 0.7326], ["Si", 0.3382, 0.9695, 0.5705], ["Al", 0.4146, 0.8276, 0.5051], ["O", 0.7754, 0.5547, 0.5006], ["O", 0.4954, 0.0022, 0.3868], ["O", 0.3017, 0.7456, 0.6688], ["N", 0.827, 0.9785, 0.8874], ["Al", 0.8632, 0.9814, 0.3579], ["O", 0.8309, 0.7114, 0.4266], ["N", 0.4604, 0.6753, 0.6253], ["O", 0.3577, 0.4833, 0.4568], ["O", 0.6432, 0.6506, 0.2648], ["O", 0.6773, 0.029, 0.8241], ["O", 0.4229, 0.9508, 0.8634], ["N", 0.1838, 0.2162, 0.7839], ["Si", 0.302, 0.5493, 0.4943], ["N", 0.385, 0.8465, 0.5705], ["Al", 0.1863, 0.7339, 0.4431], ["O", 0.329, 0.8969, 0.4624], ["O", 0.4254, 0.4587, 0.5727], ["Si", 0.8916, 0.9572, 0.6465], ["Si", 0.8783, 0.6202, 0.4525], ["O", 0.6474, 0.427, 0.8389], ["Si", 0.419, 0.2527, 0.2788], ["N", 0.2753, 0.1692, 0.6913], ["Si", 0.7336, 0.9298, 0.8306], ["O", 0.8234, 0.2027, 0.6461], ["Al", 0.6042, 0.1207, 0.5188], ["Al", 0.7738, 0.6394, 0.5609], ["Al", 0.0546, 0.8389, 0.5988], ["O", 0.4551, 0.1514, 0.2514], ["O", 0.0396, 0.7249, 0.4723], ["N", 0.0369, 0.9556, 0.634], ["O", 0.6953, 0.1398, 0.5715], ["O", 0.958, 0.2384, 0.5506], ["Al", 0.7015, 0.0427, 0.6192], ["O", 0.3224, 0.0023, 0.6282], ["Al", 0.6662, 0.9848, 0.2748], ["O", 0.5057, 0.3702, 0.4838], ["O", 0.2761, 0.1912, 0.3078], ["Al", 0.5451, 0.6343, 0.7844], ["O", 0.2283, 0.7935, 0.3847], ["O", 0.6451, 0.0665, 0.2246], ["Si", 0.4373, 0.4095, 0.4416], ["O", 0.8694, 0.6967, 0.8309], ["O", 0.0807, 0.7144, 0.6288], ["Si", 0.1024, 0.6472, 0.7971], ["O", 0.7323, 0.4047, 0.7443], ["O", 0.7313, 0.2393, 0.3933], ["N", 0.3731, 0.276, 0.8596], ["O", 0.4479, 0.0909, 0.5379], ["Al", 0.5693, 0.2675, 0.742], ["N", 0.5212, 0.143, 0.694], ["Si", 0.6497, 0.0961, 0.3703], ["O", 0.6522, 0.1066, 0.3102], ["O", 0.8391, 0.6231, 0.6164], ["N", 0.1333, 0.7349, 0.8491], ["Si", 0.5129, 0.4101, 0.6059], ["Si", 0.0117, 0.0607, 0.4469], ["Al", 0.0472, 0.0317, 0.7793], ["Al", 0.8942, 0.4277, 0.7371], ["O", 0.7058, 0.0252, 0.7142], ["Al", 0.0267, 0.8014, 0.8611], ["O", 0.5381, 0.9393, 0.6506], ["Si", 0.6817, 0.7829, 0.2974], ["Al", 0.863, 0.2783, 0.5874], ["O", 0.0524, 0.9554, 0.8343], ["O", 0.7835, 0.8281, 0.6775], ["O", 0.2734, 0.6644, 0.4717], ["O", 0.6004, 0.7623, 0.4394], ["Si", 0.7833, 0.759, 0.8059], ["O", 0.1425, 0.7338, 0.7479], ["Al", 0.6871, 0.9317, 0.4488], ["O", 0.5637, 0.5131, 0.4042], ["N", 0.0338, 0.0688, 0.3842], ["O", 0.8545, 0.9928, 0.46], ["O", 0.2906, 0.0488, 0.3919], ["N", 0.9795, 0.0923, 0.6883], ["O", 0.3391, 0.4338, 0.7092], ["Si", 0.6446, 0.3928, 0.5097], ["O", 0.7269, 0.0085, 0.384], ["Si", 0.4785, 0.5289, 0.2618], ["Al", 0.8849, 0.1738, 0.7013], ["O", 0.9952, 0.8517, 0.9166], ["O", 0.5358, 0.3279, 0.3208], ["H", 0.7604, 0.4253, 0.2579], ["H", 0.3313, 0.517, 0.2076], ["H", 0.8935, 0.9882, 0.2649], ["H", 0.6428, 0.049, 0.1899], ["H", 0.0947, 0.2322, 0.9111], ["H", 0.7636, 0.9118, 0.9127], ["H", 0.3879, 0.276, 0.8957], ["H", 0.8408, 0.0703, 0.8971]]}, "structure_after_r2scan": {"lattice_angstrom": [[11.46, 0.0, 0.0], [-5.73, 9.924, 0.0], [0.0, 0.0, 27.543]], "sites_fractional": [["Mo", 0.15, 0.6604, 0.0572], ["Se", 0.8186, 0.3293, 0.9968], ["Se", 0.8168, 0.3275, 0.118], ["Mo", 0.319, 0.995, 0.0575], ["Se", 0.9834, 0.662, 0.9974], ["Se", 0.9846, 0.6604, 0.1182], ["Mo", 0.152, 0.1619, 0.0586], ["Se", 0.8179, 0.8264, 0.9984], ["Se", 0.817, 0.8267, 0.1186], ["Mo", 0.3177, 0.4944, 0.0571], ["Se", 0.9841, 0.1605, 0.9986], ["Se", 0.9836, 0.1611, 0.1186], ["Mo", 0.4822, 0.8257, 0.0558], ["Se", 0.1499, 0.4934, 0.9969], ["Se", 0.1513, 0.4947, 0.1177], ["Mo", 0.4841, 0.3278, 0.0578], ["Se", 0.1522, 0.9961, 0.9986], ["Se", 0.1531, 0.9949, 0.1186], ["Mo", 0.6501, 0.6605, 0.0577], ["Se", 0.3169, 0.3267, 0.9972], ["Se", 0.3187, 0.3295, 0.1183], ["Mo", 0.8177, 0.9934, 0.0581], ["Se", 0.4843, 0.6592, 0.996], ["Se", 0.4839, 0.6622, 0.1168], ["Mo", 0.6512, 0.1627, 0.0568], ["Se", 0.3151, 0.8268, 0.9959], ["Se", 0.3178, 0.8267, 0.1171], ["Mo", 0.8176, 0.4945, 0.0578], ["Se", 0.4841, 0.1621, 0.9967], ["Se", 0.4853, 0.1616, 0.1179], ["Mo", 0.9852, 0.828, 0.0584], ["Se", 0.6507, 0.4942, 0.9972], ["Se", 0.6506, 0.4944, 0.1183], ["Mo", 0.9835, 0.3278, 0.0579], ["Se", 0.6519, 0.9947, 0.9967], ["Se", 0.6481, 0.9925, 0.1155], ["O", 0.3522, 0.3042, 0.3993], ["Si", 0.2204, 0.2625, 0.8444], ["O", 0.1686, 0.4359, 0.5198], ["Al", 0.6312, 0.1993, 0.2583], ["O", 0.5699, 0.8269, 0.2927], ["O", 0.9125, 0.4487, 0.5934], ["O", 0.5728, 0.5156, 0.6518], ["O", 0.6525, 0.6875, 0.5572], ["O", 0.9281, 0.7963, 0.5398], ["O", 0.1785, 0.5574, 0.7976], ["Al", 0.7211, 0.8708, 0.7241], ["Al", 0.1494, 0.7042, 0.6896], ["N", 0.1748, 0.8937, 0.5501], ["Si", 0.3948, 0.1423, 0.6603], ["Al", 0.8191, 0.3363, 0.4432], ["O", 0.5439, 0.1855, 0.8037], ["O", 0.5859, 0.9695, 0.4887], ["Si", 0.2803, 0.5393, 0.8343], ["Si", 0.5521, 0.0109, 0.7069], ["O", 0.4537, 0.3853, 0.2434], ["O", 0.9722, 0.5387, 0.6856], ["Al", 0.3027, 0.7888, 0.8705], ["O", 0.9256, 0.2994, 0.7408], ["O", 0.9582, 0.324, 0.4585], ["Si", 0.3413, 0.9442, 0.4022], ["O", 0.4635, 0.2602, 0.6191], ["Al", 0.2228, 0.1394, 0.3678], ["N", 0.8442, 0.9244, 0.7819], ["Al", 0.6776, 0.6944, 0.4098], ["O", 0.6456, 0.4441, 0.5676], ["Al", 0.7729, 0.5225, 0.7966], ["O", 0.9395, 0.5335, 0.7903], ["N", 0.4643, 0.3301, 0.7634], ["Si", 0.5018, 0.3065, 0.8215], ["O", 0.7397, 0.7878, 0.3538], ["O", 0.3377, 0.6606, 0.8737], ["Al", 0.0064, 0.9933, 0.8908], ["Si", 0.4995, 0.624, 0.5742], ["N", 0.6961, 0.2897, 0.4936], ["N", 0.1135, 0.1681, 0.8908], ["Si", 0.3143, 0.295, 0.7375], ["O", 0.0931, 0.2027, 0.4768], ["Si", 0.036, 0.2951, 0.501], ["O", 0.4785, 0.9402, 0.7562], ["N", 0.6509, 0.7576, 0.8325], ["O", 0.4117, 0.5891, 0.2271], ["O", 0.392, 0.5301, 0.8028], ["Al", 0.5254, 0.023, 0.814], ["Si", 0.9448, 0.5695, 0.6291], ["Al", 0.4748, 0.414, 0.3541], ["O", 0.5582, 0.7143, 0.7275], ["O", 0.801, 0.9746, 0.6042], ["O", 0.7635, 0.3525, 0.2449], ["Al", 0.4758, 0.5806, 0.6805], ["Si", 0.066, 0.8658, 0.5072], ["O", 0.0808, 0.9736, 0.4681], ["O", 0.7029, 0.6245, 0.7692], ["O", 0.8854, 0.5053, 0.4247], ["N", 0.8215, 0.9614, 0.2891], ["O", 0.4258, 0.6587, 0.5277], ["O", 0.2061, 0.3946, 0.8599], ["Si", 0.1081, 0.0483, 0.6844], ["O", 0.4421, 0.5183, 0.3192], ["Si", 0.41, 0.7896, 0.6263], ["O", 0.0802, 0.951, 0.7311], ["Si", 0.3343, 0.9655, 0.5709], ["Al", 0.4168, 0.8277, 0.5057], ["O", 0.7774, 0.5575, 0.5], ["O", 0.4951, 0.9969, 0.3846], ["O", 0.3074, 0.7486, 0.671], ["N", 0.8273, 0.9762, 0.8871], ["Al", 0.866, 0.9831, 0.3596], ["O", 0.8322, 0.7145, 0.4262], ["N", 0.4607, 0.6744, 0.6256], ["O", 0.3556, 0.4814, 0.4574], ["O", 0.6487, 0.6559, 0.2653], ["O", 0.6802, 0.0279, 0.8229], ["O", 0.425, 0.9486, 0.8634], ["N", 0.1861, 0.2148, 0.7832], ["Si", 0.3002, 0.5483, 0.4947], ["N", 0.3862, 0.8462, 0.571], ["Al", 0.1882, 0.735, 0.4431], ["O", 0.3315, 0.8972, 0.4617], ["O", 0.4279, 0.4575, 0.574], ["Si", 0.8944, 0.9586, 0.6448], ["Si", 0.8796, 0.6227, 0.4517], ["O", 0.6488, 0.4259, 0.8389], ["Si", 0.4283, 0.2586, 0.2799], ["N", 0.2781, 0.1695, 0.6902], ["Si", 0.7368, 0.9291, 0.8301], ["O", 0.8256, 0.2037, 0.6458], ["Al", 0.6005, 0.1207, 0.5199], ["Al", 0.7757, 0.6457, 0.5584], ["Al", 0.0415, 0.8255, 0.5985], ["O", 0.4646, 0.1571, 0.2528], ["O", 0.0404, 0.7264, 0.4712], ["N", 0.038, 0.9537, 0.6325], ["O", 0.69, 0.1386, 0.5728], ["O", 0.9506, 0.2387, 0.5491], ["Al", 0.7031, 0.0425, 0.6196], ["O", 0.325, 0.0044, 0.6279], ["Al", 0.6751, 0.991, 0.2747], ["O", 0.5085, 0.3739, 0.4857], ["O", 0.2849, 0.1982, 0.3085], ["Al", 0.5478, 0.6338, 0.7841], ["O", 0.2277, 0.7925, 0.3844], ["O", 0.6576, 0.0751, 0.2247], ["Si", 0.4388, 0.4105, 0.443], ["O", 0.872, 0.6961, 0.8302], ["O", 0.0913, 0.715, 0.6293], ["Si", 0.1033, 0.6453, 0.7983], ["O", 0.7344, 0.4035, 0.744], ["O", 0.725, 0.2373, 0.3949], ["N", 0.3735, 0.2722, 0.8593], ["O", 0.4415, 0.0869, 0.5371], ["Al", 0.5714, 0.2651, 0.7424], ["N", 0.5244, 0.1417, 0.694], ["Si", 0.6504, 0.0958, 0.3703], ["O", 0.6599, 0.1118, 0.3104], ["O", 0.8636, 0.6453, 0.6115], ["N", 0.134, 0.7313, 0.8506], ["Si", 0.5195, 0.4141, 0.6072], ["Si", 0.0162, 0.062, 0.4463], ["Al", 0.0514, 0.03, 0.779], ["Al", 0.8966, 0.4279, 0.7373], ["O", 0.7098, 0.026, 0.714], ["Al", 0.028, 0.7997, 0.8616], ["O", 0.5408, 0.9388, 0.6509], ["Si", 0.6859, 0.7872, 0.2982], ["Al", 0.8579, 0.2781, 0.5873], ["O", 0.0563, 0.9539, 0.834], ["O", 0.786, 0.8295, 0.6761], ["O", 0.2732, 0.6635, 0.4715], ["O", 0.5991, 0.7642, 0.4404], ["Si", 0.7863, 0.7582, 0.8051], ["O", 0.1431, 0.7337, 0.7493], ["Al", 0.6889, 0.9337, 0.4497], ["O", 0.5648, 0.5156, 0.406], ["N", 0.0391, 0.0724, 0.3839], ["O", 0.8569, 0.9872, 0.4573], ["O", 0.2954, 0.05, 0.3907], ["N", 0.983, 0.0943, 0.6858], ["O", 0.3444, 0.4339, 0.7083], ["Si", 0.6483, 0.3964, 0.5108], ["O", 0.7297, 0.0113, 0.3846], ["Si", 0.4848, 0.5332, 0.2626], ["Al", 0.8896, 0.1759, 0.7006], ["O", 0.9936, 0.8498, 0.9165], ["O", 0.5435, 0.3344, 0.3224], ["H", 0.7713, 0.4337, 0.2577], ["H", 0.3301, 0.5232, 0.2115], ["H", 0.9011, 0.9907, 0.2664], ["H", 0.6499, 0.0535, 0.1901], ["H", 0.0894, 0.2306, 0.9083], ["H", 0.7636, 0.9055, 0.9113], ["H", 0.3883, 0.2729, 0.8956], ["H", 0.8387, 0.0663, 0.8981]]}, "definitions": "The barrier for holes is the channel's valence edge less the insulator's, and that for electrons is the insulator's conduction edge less the channel's. By our own rule, the glass's valence edge passes over one filled level for every 20 anions, which in oxides usually puts it 0.2 to 0.7 eV under the highest, and with nitrogen can put it further. Its conduction edge passes over up to as many empty levels that are spread over fewer than ten atoms.", "run_times": ["r²SCAN and HSE06 on the channel in our DFT code, 2 runs (3 to 12 atoms): 10 to 58 s each on 16 vCPUs (AMD EPYC).", "melt, quench and vibrations of the glass with PET-MAD, 6 runs (124 atoms): 2,225 to 3,241 s each on 4 vCPUs (AMD EPYC).", "r²SCAN relaxation of the glass in our DFT code, 6 runs (124 atoms): 115 to 308 s each on 16 vCPUs (AMD EPYC, Intel Xeon).", "levels of the glass in our DFT code, once with HSE06 and twice with dielectric-dependent PBE0, 6 runs (124 atoms): 202 to 381 s each on 16 vCPUs (AMD EPYC, Intel Xeon).", "melt and quench of the film with PET-MAD, 16 runs (157 atoms): 2,456 to 3,215 s each on 4 vCPUs (AMD EPYC).", "relaxation of the sheet on the film with PET-MAD and D3, 16 runs (193 atoms): 375 to 791 s each on 4 vCPUs (AMD EPYC).", "r²SCAN+rVV10 relaxation of the stack in our DFT code, 16 runs (193 atoms): 83 to 189 s each on 16 vCPUs (AMD EPYC, Intel Xeon)."]}